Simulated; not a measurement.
{"subject": "Diffusion of one Au adatom on Ir(111) under 1.5% of biaxial tension", "series": ["Adatoms on Ir(111) under 1.5% of biaxial tension, in which the adatom changes", "Au adatoms on Ir(111), under strain, in which the biaxial strain changes"], "substrate": "The cell has Ir₆₄ and one adatom, in 11.01 × 11.01 Å at 60°, and is 22.1 Å high. It was cut from the fcc crystal (a = 3.834 Å in r²SCAN+rVV10), with close-packed rows along x, and its lowest 32 atoms are held. The clean slab was relaxed in each semilocal method, also from one random shake, which found nothing lower by over 0.02 eV. No other reconstruction was tried, whatever the real face does.", "method": {"r²SCAN+rVV10": "Plane-wave PAW in the DFT code, with a cutoff of 570 eV (the middle of a smooth one), 3 × 3 k-points centred on Γ, Gaussian smearing of 0.15 eV extrapolated to zero, and a dipole correction. Sites and saddles were run without spin, unless a test of each found a lower magnetic state. Each site and saddle is converged to 0.03 eV/Å on DFT's own forces, and each saddle's DFT curvature along its path is negative or nearly zero, unless a doubt says otherwise. Forces had an SCF tolerance of 1e-6 eV an atom, which is looser than the default. Each energy had the default, and the program's search for lower electronic states.", "PBEsol": "Converged in the same way at its own lattice constant (-0.1%), with a cutoff of 420 eV. Its points began at r²SCAN+rVV10's, and it had no search of its own for other sites or paths.", "RPBE": "Converged in the same way at its own lattice constant (+1.4%), with a cutoff of 420 eV. Its points began at r²SCAN+rVV10's, and it had no search of its own for other sites or paths.", "search": "The learned potential PET-MAD-S v1.6.0, corrected to this case's 10 r²SCAN+rVV10 points, proposed the structures. From 6 unlike places it found 2 sites and traced 2 paths between sites, and 4 exchanges with one surface atom, of which DFT followed the lowest if it came within about 0.6 eV of the hops. Every energy here is DFT's, but which sites a saddle joins, and the stability of each point in other directions, rest on that corrected potential. An exchange that DFT didn't follow can still end far below the adatom's lowest site.", "left_out": "The energies have no zero-point or thermal part, and no spin–orbit coupling. The cell is neutral, and the surface has no defects but those named."}, "known_errors": ["No measurement on a strained, capped, alloyed or partly covered metal was compared. Against 87 measured barriers on flat faces, mostly of metals, r²SCAN+rVV10's median error is 26% (0.08 eV), more often too high than too low, which misses our mark of 20%. Between cases that share an adatom or a substrate and differ by over 0.1 eV, it has the right order in 169 of 186 pairs, with a mean error of 47% of the mean difference. The measurements have errors too, and those of different laboratories sometimes differ severalfold. On the 67 that all three have, the median errors are 25% in r²SCAN+rVV10, 26% in PBEsol and 19% in RPBE.", "Against 26 measured adsorption energies of metal atoms, nearly all on metals, r²SCAN+rVV10's median error is 26% (0.53 eV; always guessing the measured median gives 15%), and it binds too strongly in 21. That misses our mark of 10%.", "A harder search from other starts, begun on another potential, was made for 24 random cases of this sort. It changed none of 31 barriers by over 0.03 eV, and 2 more had a value in only one of the searches. Rearranged structures are only met by chance, and it met one over 0.1 eV below the usual search's lowest in 1 of those cases. In one its lowest site was 1.6 eV (20%) higher.", "In 15 random cases on flat metals, two more layers with a finer k-mesh and more vacuum changed barriers by a mean of 0.01 eV (2% of their mean size) and at most 0.03 eV, and adsorption energies by a mean of 0.04 eV (1% or less of their mean size) and at most 0.14 eV. In 1 case the larger cell gave no barrier. In one more the two cells' lowest sites were unlike structures, 2.8 eV apart.", "In 11 random cases on flat metals, a wider cell changed barriers by a mean of 0.01 eV (3% of their mean size) and at most 0.07 eV, and adsorption energies by a mean of 0.04 eV (1% of their mean size) and at most 0.11 eV. In one more the two cells' lowest sites were unlike structures, 1.1 eV apart."], "meanings": "An adsorption energy is from the clean slab and the free atom, and is negative where the atom binds. A barrier for hopping is the highest saddle on the lowest route that was found from the adatom's lowest site to a copy of it, less that site's energy. A structure counts as rearranged, and not as a site, if an atom of the slab has left its place, or if the adatom lies over 2 Å below where it would touch the slab from above (by covalent radii).", "doubts": ["Some of these results are doubtful; see the notes after them."], "energies_eV": {"barrier for hopping, in the easiest direction": {"r²SCAN+rVV10": 0.184, "PBEsol": 0.185, "RPBE": 0.146}, "adsorption energy": {"r²SCAN+rVV10": -3.511, "PBEsol": -3.423, "RPBE": -2.481}}, "agreement_between_methods": ["The barrier for hopping spans 0.039 eV among these 3 methods, or 23% of their mean size.", "The adsorption energy spans 1.030 eV among these 3 methods, or 33% of their mean size.", "They agree on the sign of each energy that more than one of them gives."], "rates_per_second": {"about": "At 25, 100, 250 and 400 °C, for crossing one copy of that saddle from the site that its barrier counts from, by transition-state theory with no tunnelling or recrossing. Every method takes r²SCAN+rVV10's prefactors, which treat the adatom alone, on a held slab, as a quantum harmonic oscillator. The prefactors haven't been checked against measurements, and an error of 0.1 eV in a barrier changes a rate 49-fold at 25 °C and 5.6-fold at 400 °C.", "hopping, in the easiest direction": {"prefactor": "1.3e12, 1.3e12, 1.3e12, 1.3e12 (from vibrations of 1.6, 1.6 and 3.8 THz at the site, and 2.0 and 3.8 THz across the saddle)", "note": "The barrier is under 3 kT from 400 °C in RPBE. The motion is then no longer by separate hops, and the rate is only a scale.", "r²SCAN+rVV10": "9.8e8, 4.1e9, 2.1e10, 5.3e10", "PBEsol": "9.4e8, 4.0e9, 2.1e10, 5.2e10", "RPBE": "4.3e9, 1.3e10, 4.9e10, 1.0e11", "fastest_over_slowest": "4.6, 3.4, 2.4, 2"}}, "routes_in_r²SCAN+rVV10": {"barrier for hopping, in the easiest direction": "Routes of this height span the whole plane. On the corrected potential one of them has 2 moves, of 1.6 and 1.6 Å, and advances by (1.4, -2.4) Å."}, "sites_and_saddles_in_r²SCAN+rVV10": {"lowest site": {"place": "an fcc hollow (above no atom of the second layer)", "nearest_neighbours_A": "3 Ir at 2.68", "height_over_the_clean_slab's_outermost_atom_A": 2.13, "most_displaced_atom_of_the_slab": "Ir, by 0.05 Å", "adatom's_Bader_charge_e": -0.08, "adatom's_Hirshfeld_moment_muB": 0.0, "change_in_the_work_function_eV": -0.42, "atoms_around_the_adatom_A": "Au 0.00 0.00 0.00; Ir 1.42 -0.82 -2.12; Ir -1.42 -0.82 -2.12; Ir 0.00 1.64 -2.12; Ir 0.00 -3.20 -2.13; Ir 2.77 1.60 -2.13; Ir -2.77 1.60 -2.13"}, "saddle of the hop": {"energy_over_the_lowest_site_eV": 0.184, "place": "a bridge", "nearest_neighbours_A": "2 Ir at 2.61", "height_over_the_clean_slab's_outermost_atom_A": 2.18, "most_displaced_atom_of_the_slab": "Ir, by 0.06 Å", "adatom's_Bader_charge_e": -0.07, "adatom's_Hirshfeld_moment_muB": 0.0, "change_in_the_work_function_eV": -0.4, "adatom's_rough_share_of_the_motion_along_the_path": 0.99, "atoms_around_the_adatom_A": "Au 0.00 0.00 0.00; Ir 1.43 0.09 -2.18; Ir -1.43 0.09 -2.18; Ir 0.00 -2.30 -2.16; Ir 0.00 2.49 -2.17; Ir 2.77 -2.31 -2.18; Ir -2.77 -2.31 -2.18"}, "other site 1": {"energy_over_the_lowest_site_eV": 0.087, "place": "an hcp hollow (above an atom of the second layer)", "nearest_neighbours_A": "3 Ir at 2.68", "height_over_the_clean_slab's_outermost_atom_A": 2.15, "most_displaced_atom_of_the_slab": "Ir, by 0.04 Å", "adatom's_Bader_charge_e": -0.07, "adatom's_Hirshfeld_moment_muB": 0.0, "change_in_the_work_function_eV": -0.41, "atoms_around_the_adatom_A": "Au 0.00 0.00 0.00; Ir 1.41 0.81 -2.13; Ir -1.41 0.81 -2.13; Ir 0.00 -1.63 -2.13; Ir 2.77 -1.60 -2.15; Ir 0.00 3.20 -2.15; Ir -2.77 -1.60 -2.15"}}, "clean_surface": {"work_function_eV": {"r²SCAN+rVV10": 5.58, "PBEsol": 5.57, "RPBE": 5.31}, "top_layer's_d_band_centre_from_the_Fermi_level_eV": {"r²SCAN+rVV10": {"Ir": -2.21}}}, "free_atom": {"moment_muB": {"r²SCAN+rVV10": 1.0, "PBEsol": 1.0, "RPBE": 1.0}}, "notes_on_the_results": {"doubts": ["For the saddle of the hop, other site 1 and clean slab, the program warned in r²SCAN+rVV10 that it couldn't rule out a lower magnetic state."]}, "run_times": ["r²SCAN+rVV10 relaxation of a bulk metal in the DFT code (1 atoms): 12 s on 8 vCPUs (AMD EPYC).", "r²SCAN+rVV10 relaxation of a clean slab (64 atoms): 1,209 s on 16 vCPUs (AMD EPYC).", "search for sites and paths on the learned potential PET-MAD-S v1.6.0 (65 atoms): 183 s on 8 vCPUs (AMD EPYC).", "r²SCAN+rVV10 single points that steer the search in the DFT code, 2 runs (65 atoms): 12 to 21 s each on one H100.", "search for sites and paths on the learned potential PET-MAD-S v1.6.0, corrected to the DFT points so far, 3 runs (65 atoms): 82 to 249 s each on 8 vCPUs (AMD EPYC).", "r²SCAN+rVV10 points that settle a minimum, and its search for lower states, in the DFT code, 2 runs (65 atoms): 60 to 100 s each on one H100.", "r²SCAN+rVV10 points that settle a saddle, and its search for lower states, in the DFT code (65 atoms): 105 s on one H100.", "r²SCAN+rVV10 single point of a clean slab, with the search for lower states, in the DFT code (64 atoms): 2,660 s on 16 vCPUs (AMD EPYC).", "r²SCAN+rVV10 states of a free atom in the DFT code (1 atoms): 41 s on 8 vCPUs (AMD EPYC).", "r²SCAN+rVV10 single points for the adatom's vibrations in the DFT code, 2 runs (65 atoms): 26 to 28 s each on one H100.", "PBEsol relaxation of a bulk metal in the DFT code (1 atoms): 8 s on 8 vCPUs (AMD EPYC).", "PBEsol relaxation of a clean slab, 2 runs (64 atoms): 33 to 259 s each on 16 vCPUs (AMD EPYC, Intel Xeon).", "PBEsol single point of a clean slab, with the search for lower states, in the DFT code (64 atoms): 308 s on 16 vCPUs (AMD EPYC).", "PBEsol states of a free atom in the DFT code (1 atoms): 10 s on 8 vCPUs (AMD EPYC).", "PBEsol points that settle a minimum, and its search for lower states, in the DFT code, 2 runs (65 atoms): 24 to 26 s each on one H100.", "PBEsol points that settle a saddle, and its search for lower states, in the DFT code (65 atoms): 35 s on one H100.", "RPBE relaxation of a bulk metal in the DFT code (1 atoms): 9 s on 8 vCPUs (AMD EPYC).", "RPBE relaxation of a clean slab, 2 runs (64 atoms): 30 to 419 s each on 16 vCPUs (AMD EPYC).", "RPBE single point of a clean slab, with the search for lower states, in the DFT code (64 atoms): 255 s on 16 vCPUs (AMD EPYC).", "RPBE states of a free atom in the DFT code (1 atoms): 9 s on 8 vCPUs (AMD EPYC).", "RPBE points that settle a minimum, and its search for lower states, in the DFT code, 2 runs (65 atoms): 29 s each on one H100.", "RPBE points that settle a saddle, and its search for lower states, in the DFT code (65 atoms): 30 s on one H100."]}